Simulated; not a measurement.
{"formula": "AuScS2", "space_group": "R3m", "property": "spin–orbit splittings at the band edges", "method": {"name": "r²SCAN with spin–orbit coupling", "program": "dft", "known_error": "In our tests on 11 semiconductors with no atom heavier than tellurium, r²SCAN's split-off energies were typically 5% under the measured ones (in Carrier and Wei, arXiv:cond-mat/0403409), while its gaps are usually too narrow, and its spin splittings have had only one test against measurement (Sakano et al., arXiv:1205.3005)."}, "notes": ["The bands, and so the gap, were made self-consistent with spin–orbit coupling, with no atom moved.", "Coordinates of k are in the reciprocal axes of the conventional cell."], "caution": "Some of these results are doubtful; see the notes after them.", "structure": {"cell": {"a": 3.737, "c": 20.407}, "sites": [["Au", "3a", 0, 0, 0], ["Sc", "3a", 0, 0, 0.1524], ["S", "3a", 0, 0, 0.4129], ["S", "3a", 0, 0, 0.886]], "relaxed_in": "r²SCAN", "starting_structure": "a guess, made by putting other elements into another crystal's structure, and relaxing or resizing it with learned potentials"}, "values": {"r²SCAN_gap_without_the_coupling_eV": 0.87, "r²SCAN_gap_with_the_coupling_eV": 0.79, "valence_top_at": "near k = (0, 0, 0.09)", "conduction_bottom_at": "near k = (0, 0.49, 1.04)", "valence_spin_splitting_meV": 24, "valence_spin_splitting_coefficient_α_eV_Å": 0.42, "conduction_spin_splitting_meV": 2, "conduction_spin_splitting_coefficient_α_eV_Å": 0.13}, "ground_state": {"method": "r²SCAN", "program": "dft", "energy_above_hull_meV_per_atom": 162, "magnetic_order": "none"}, "notes_on_the_results": {"notes": ["r²SCAN's gap with the coupling, 0.79 eV, is well under HSE06's with spin–orbit coupling, 1.43, which can make the spin splittings many times too large.", "Without the coupling, neither edge is a threefold level that lies clear of the other bands, so no split-off energy is given.", "Spins at the valence edge: the band's two branches lie 24 meV apart. The edge lies 0.029 Å⁻¹ from Γ, where time reversal makes them meet, and 5.8 meV higher than the band there. Near Γ they part by 2αk, with a linear coefficient α of 0.42 eV Å along [0 0 1] and next to nothing across it. The two branches carry next to no spin.", "Spins at the conduction edge: the band's two branches lie 2.1 meV apart. The edge lies 0.015 Å⁻¹ from the zone-boundary point k = (0, 0.5, 1), where time reversal makes them meet, and under 1 meV lower than the band there. Near that point they part by 2αk, with a linear coefficient α of 0.13 eV Å along [1 2 1], 0.06 along [1 0 0], and next to nothing at right angles to both. The edge's offset is partly in a direction with less splitting, and parts the levels only as 0.008 Å⁻¹ would at the largest α. The spins mix Rashba's pattern with Dresselhaus's. Their component along any one axis makes up at most 84% of their squared length, with each direction of k weighted by its splitting squared. The points that are equivalent to it, or nearly, have other axes, and over them all the share is 44%. Rashba's pattern makes up 74% of the spins' squared length, with the same weights.", "The remaining notes are on the crystal's structure and ground state.", "Learned potentials relaxed some other structures of this formula and put them higher, and DFT didn't calculate them, so one may still be lower.", "At its size, the gap in r²SCAN is typically 20 to 40% too narrow, by our tests, and can be under half the real one."]}, "run_times": {"this_property": ["r²SCAN+SOC single point with band energies (4 atoms, 196 k-points, with a search for the band edges over many further k-points): 8 s on 16 vCPUs (AMD EPYC)."]}}